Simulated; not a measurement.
{"formula": "ScMgPd4In2", "space_group": "R-3m", "property": "electric field gradients and quadrupole couplings", "method": {"name": "r²SCAN", "program": "our DFT code", "known_error": "In our tests on 74 crystals, 83 quadrupole couplings of various elements lay typically 10% from the measured ones, and within 25% four times in five, though small ones can be far off."}, "notes": ["The gradients are for atoms at rest. Vzz is the tensor's principal value of largest size. A coupling is the size of eQVzz/h, for the isotope's tabulated quadrupole moment Q (Stone, IAEA, INDC(NDS)-0833, 2021). A site's number counts its element's sites in the structure's order.", "Spin–orbit coupling is left out, which can move the gradients at and beside In. In our tests it moved some heavy elements' by next to nothing, and Bi's in Bi₂Se₃ by over half."], "caution": "Some of these results are doubtful; see the notes after them.", "values": {"sites": {"Sc": {"Vzz_1e21_V_per_m2": 0.11, "asymmetry": 0.0, "isotope": "45Sc", "quadrupole_coupling_size_MHz": 0.61, "highest_NQR_line_MHz": 0.131}, "Mg": {"Vzz_1e21_V_per_m2": -0.19, "asymmetry": 0.0, "isotope": "25Mg", "quadrupole_coupling_size_MHz": 0.934, "highest_NQR_line_MHz": 0.28}, "Pd1": {"Vzz_1e21_V_per_m2": 3.97, "asymmetry": 0.0, "isotope": "105Pd", "quadrupole_coupling_size_MHz": 63.4, "highest_NQR_line_MHz": 19.0}, "Pd2": {"Vzz_1e21_V_per_m2": -1.54, "asymmetry": 0.0, "isotope": "105Pd", "quadrupole_coupling_size_MHz": 24.6, "highest_NQR_line_MHz": 7.38}, "In": {"Vzz_1e21_V_per_m2": 0.61, "asymmetry": 0.0, "Vzz_axis": "along c (towards a neighbouring Pd)", "isotope": "115In", "quadrupole_coupling_size_MHz": 11.4, "highest_NQR_line_MHz": 1.89}}}, "structure": {"cell": {"a": 4.601, "c": 22.301}, "sites": [["Sc", "3a", 0, 0, 0], ["Mg", "3b", 0, 0, 0.5], ["Pd", "6c", 0, 0, 0.1239], ["Pd", "6c", 0, 0, 0.3754], ["In", "6c", 0, 0, 0.249]], "relaxed_in": "r²SCAN", "starting_structure": "a calculated one from the Alexandria database"}, "ground_state": {"method": "r²SCAN", "program": "our DFT code", "energy_above_hull_meV_per_atom": 3, "magnetic_order": "none"}, "notes_on_the_results": {"notes": ["By Löwdin's projections, In's p orbital along the axis of Vzz holds 0.86 electrons, and the two across it 0.88 each on average. These counts move charge from anions to cations, so they compare only between sites with like neighbours, and to about 0.03 electron. In our tests an imbalance of under 0.2 electron followed the gradient poorly.", "The gradient at Pd1 and Pd2 is what is left of large parts that cancel. In our repeats of gradients over 0.3 × 10²¹ V/m² that passed our other checks, our DFT code's and VASP's sizes differed by over a quarter at 3 of 36 sites of Pd and 12 of 55 of Pt.", "At Sc, Mg, Pd1 and Pd2, a coarser mesh of k-points may change the gradient by up to a quarter, or by 0.04 × 10²¹ V/m² where it is small."]}, "run_times": {"this_property": ["Our DFT code, r²SCAN single point with electric field gradients (8 atoms, 2,916 k-points): 13 s on 16 vCPUs (AMD EPYC).", "Our DFT code, r²SCAN single point with electric field gradients (8 atoms, 1,372 k-points): 26 s on 4 vCPUs (AMD EPYC).", "Our DFT code, r²SCAN single point (8 atoms, 864 k-points): 31 s on 4 vCPUs (AMD EPYC).", "Together these used 7.3 vCPU-minutes."]}}